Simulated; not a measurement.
{"formula": "ZrCrP", "space_group": "Pnma", "property": "magnetocrystalline anisotropy and orbital moments", "method": {"name": "r²SCAN with spin–orbit coupling, in the projected form, by second variation, summed by tetrahedra, without the spins' canting", "program": "dft", "known_error": "On 20 ferromagnetic metals in our tests, given their measured structures and orders, it had the measured easy direction for 16 and the anisotropy constant within a factor of two for 10, but another order can reverse its sign. r²SCAN has no unique form for spins that can tilt. On 60 random magnets with small cells, in the DFT code but with smearing, older PAW data and coarser k-meshes, the spin–orbit part in its multicollinear form, which we trust less, differed from the projected form's by a median of 21%, and had the other sign for 6."}, "notes": ["In the calculated order, spins are opposed in all of the Cr–Cr pairs at 2.72 Å and in none at 3.74 Å. The real crystal's pattern can be another.", "The anisotropy is for 0 K, and includes the dipolar energy. We haven't tested the orbital moments against measurements.", "The remaining notes are on the crystal's structure and ground state.", "r²SCAN puts the magnetic metals Cr, Fe and Co too low in energy beside many of their compounds, so one that has been made can seem unstable, most of all where that element is among its competing phases.", "r²SCAN can give a metal moments that are too large, or that the real one lacks, and can choose the wrong order.", "r²SCAN's large moments on Cr made several metals' volumes over 5% too large in our tests."], "caution": "Some of these results are doubtful; see the notes after them.", "values": {"anisotropy_constant_MJ_per_m3": 0.049, "anisotropy_energy_meV_per_magnetic_atom": 0.014, "easy_axis": "c", "hard_axis": "b", "direction_is_clear_of_the_k_point_error": false, "orbital_moments_μB": {"spins along c": {"Zr": -0.004, "Cr": -0.007}, "spins along a": {"Zr": -0.002, "Cr": -0.007}}}, "structure": {"cell": {"a": 6.45, "b": 3.737, "c": 7.659}, "sites": [["Zr", "4c", 0.0275, 0.25, 0.1735], ["Cr", "4c", 0.137, 0.25, 0.5571], ["P", "4c", 0.2674, 0.25, 0.8666]], "relaxed_in": "r²SCAN", "starting_structure": "a calculated one from the Materials Project"}, "ground_state": {"method": "r²SCAN", "program": "dft", "energy_above_hull_meV_per_atom": 21, "magnetic_order": "antiferromagnetic"}, "notes_on_the_results": {"notes": ["Spin–orbit coupling is added to the collinear state by second variation. In r²SCAN the spin moments within atomic spheres are Zr ±0.13, Cr ±2.61 μB.", "The easiest direction comes out as c. Spins along a cost 0.0142 meV per magnetic atom more, and along b, the hardest, 0.0488. The barrier between the first two is K = 0.049 MJ/m³, to within about 0.034 from the k-points and how they are summed. K is too near its error, so which direction is easier isn't settled.", "In meV per magnetic atom, the energy along a less that along c is made of −0.0040 from spin–orbit coupling in second variation with smearing, +0.0051 from removing the smearing and +0.0132 from the dipolar fields between the atoms (without a sample's shape). Half the change in each element's spin–orbit energy is Zr +0.0226, Cr −0.0239, P −0.0023. That splits what two elements cause together equally between them, and would add up to the first part if second order were exact. The shares leave out what removing the smearing adds, so they are at best a rough guide to which element causes the anisotropy.", "Orbital moments are means over a site's atoms, projected on orthogonalised (Löwdin) atomic orbitals, in second variation, and positive where parallel to the atom's spin.", "The elements' parts nearly cancel, so second variation may be far off a self-consistent result.", "The dipolar part is summed over the spin density of the run without spin–orbit coupling. It leaves out each atom's field on itself, taking an atom to be all the points that lie nearest to it. With touching spheres as the atoms, it would be +0.0126 meV per magnetic atom, in place of +0.0132.", "In its projected form, r²SCAN sees the spin density only along the direction that is being tested, so a tilt of the spins away from that direction has no exchange field. Symmetry lets the spins cant when they lie along some of these directions. The projected form leaves out the energy of that canting, which can exceed the whole anisotropy, and reverse its sign.", "The finest k-mesh has 2,000 points. The directions' energies are summed on it by tetrahedra, which have no smearing but converge more slowly with the k-mesh. The density, the spin and orbital moments and the elements' shares have a Gaussian smearing of 0.1 eV. The PAW data and the cutoff, of 528 eV, are the defaults of the DFT code."]}, "run_times": {"this_property": ["r²SCAN single point (12 atoms, 250 k-points, spin-polarised): 2.0 min on 4 vCPUs (Intel Xeon).", "NumPy and SciPy, dipolar sum over the spin density: 16 s on 4 vCPUs (Intel Xeon).", "r²SCAN single point with force-theorem magnetic anisotropy, continued from the converged state (12 atoms, 250 k-points, 2,000-point k-mesh for the non-self-consistent bands, spin-polarised): 24 min on 4 vCPUs (Intel Xeon).", "Together these used 1.7 vCPU-hours."]}}